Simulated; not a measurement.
{"formula": "CaYSi4", "space_group": "Immm", "property": "relaxed structure and formation energy", "method": {"name": "r²SCAN", "program": "dft", "known_error": "On alloys and other crystals with few anions or none in our tests, it missed measured formation enthalpies by 0.05 eV per atom and volumes by 1.5% on average. Its competing phases and elements may have used any of our builds. Put on one zero, their energies agreed within 0.13 meV per atom in nine of ten, but about one magnetic run in fifty ended in another state."}, "notes": ["A learned potential took the relaxation's first steps, and DFT finished it. No distortion of lower symmetry was looked for, except any that an order of spins or orbitals brings, so the crystal may be unstable against one.", "The hull is built from a list of measured and predicted phases of these elements, in the same method. Most of those were relaxed by a learned potential and then loosely by DFT, which in a few left the potential's cell as it was.", "In our tests the cohesive energies of 22 transition metals missed by 0.4 eV per atom on average, and a compound carries its elements' errors in proportion.", "The states at the Fermi level are averaged over about 0.1 eV.", "The formation energy is relative to fcc Ca, hcp Y (ferromagnetic in r²SCAN, unlike the real metal; the moments lower that metal by about 40 meV per Y atom) and diamond Si."], "values": {"formation_energy_eV_per_atom": -0.446, "energy_above_hull_meV_per_atom": 91, "cohesive_energy_eV_per_atom": 4.59, "band_gap_eV": 0.0, "states_at_fermi_level_per_eV_per_atom": 0.42, "unenhanced_sommerfeld_coefficient_mJ_per_K2_per_mol_of_atoms": 0.99, "density_g_per_cm3": 3.37, "volume_Å3_per_atom": 19.79, "magnetic_order": "none", "dimensions_of_bonding": 3, "is_polar": false, "nearest_neighbours_Å": {"Si–Si": 2.34, "Y–Si": 3.08, "Ca–Si": 3.09}, "neighbours": {"Ca": "12 Si (8 at 3.09 and 4 at 3.24 Å)", "Y": "12 Si (8 at 3.08 and 4 at 3.25 Å)", "Si": "3 Si (2 at 2.34 and 1 at 2.39 Å), 3 Y (2 at 3.08 and 1 at 3.25 Å) and 3 Ca (2 at 3.09 and 1 at 3.24 Å)"}, "shortest_distances_of_other_pairs_Å": {"Ca–Ca": 3.88, "Y–Y": 3.88}, "lowest_mixture_of_other_formulas": [{"formula": "CaSi2", "space_group": "R-3m", "share_of_atoms": 0.5, "formation_energy_eV_per_atom": -0.431, "structure_is_from": "the Materials Project"}, {"formula": "Y3Si5", "space_group": "P-62c", "share_of_atoms": 0.444, "formation_energy_eV_per_atom": -0.725, "structure_is_from": "our own calculations"}, {"formula": "Si", "share_of_atoms": 0.056}], "energy_above_that_mixture_meV_per_atom": 91}, "structure": {"cell": {"a": 3.882, "b": 7.379, "c": 8.29}, "sites": [["Ca", "2a", 0, 0, 0], ["Y", "2c", 0.5, 0.5, 0], ["Si", "8l", 0, 0.3383, 0.2491]], "relaxed_in": "r²SCAN", "before_relaxation": {"source": "a calculated one from the Alexandria database", "space_group": "Immm", "cell": {"a": 3.898, "b": 7.459, "c": 8.212}, "sites": [["Ca", "2a", 0, 0, 0], ["Y", "2c", 0.5, 0.5, 0], ["Si", "8l", 0, 0.3387, 0.2491]]}}, "notes_on_the_results": {"notes": ["Another structure of this formula, one built by analogy with a form of CaLaSi₄, in space group I-4m2, lies 47 meV per atom below the crystal. That structure has a formation energy of −0.494 eV per atom and 19.9 Å³ per atom, and is listed with 6 atoms in its primitive cell. On its own mesh of k-points, that structure's gap is zero in r²SCAN.", "No moments survive from a start with parallel spins."]}, "run_times": {"relaxation_and_ground_state": ["The learned potential PET-MAD, first guess at the structure, which DFT may not use (6 atoms): 6 s on 4 vCPUs (AMD EPYC).", "r²SCAN single point, 4 runs (6 atoms): from 6 s (320 k-points, light settings) to 17 s (320 k-points, spin-polarised, light settings) on 4 vCPUs (Intel Xeon), summing to 48 s.", "r²SCAN relaxation (6 atoms, 360 k-points, 10 steps): 22 s on 4 vCPUs (Intel Xeon).", "r²SCAN relaxation (6 atoms, 800 k-points, 5 steps): 8 s on 16 vCPUs (Intel Xeon).", "r²SCAN single point with band energies (6 atoms, 360 k-points, bands at 300 k-points): 8 s on 16 vCPUs (Intel Xeon).", "Together these used 9.3 vCPU-minutes."]}}